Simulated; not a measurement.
{"what": "The least recoil energy that knocks HfF off a surface, as in sputtering and in the ion step of plasma atomic layer etching", "surface": "bare monoclinic HfO₂(-111), then modified (O replaced by 2 F: 4 in the cell, or 3.1 per nm²)", "kick": "It's given to the group HfF, led by its Hf, with ligands that it shared with its neighbours, along the outward normal. All its atoms get the same velocity, whereas a real collision usually hits one. Of a recoil of the Hf alone, only 90% would be the motion of the group as a whole, so its threshold could be quite different.", "series": "Other records change the material, its ending, the modifier, its coverage, the kicked atoms or the angle.", "method": "Born–Oppenheimer molecular dynamics in plane-wave PAW DFT, with r²SCAN in VASP, a cutoff of 400 eV and no dipole correction. It has Γ alone, Gaussian smearing of 0.08 eV, whose free energy it follows, and the PAW files F, Hf_pv and O.", "search": "The kicked atoms are given one common velocity, and the rest start still, at 0 K. Velocity Verlet moves them on VASP's forces, with no thermostat and a time step that keeps each move under about 0.1 Å. As bonds stretch, the electrons are solved again from spin-polarised starts, and a lower state is taken. A trial near the threshold then goes back to about where that state became the lower. The energy that it still gains is added to the outward motion of the kicked atoms and their ligands. A trial ends once the leading atom has turned back, or has come clear, with whatever it carries, by 2.5 Å more than the covalent radii's sum and at least 4 Å, or by 0.8 Å less once it's over the whole slab and pulled by under 0.2 eV/Å. One that does neither in 1.6 ps or 700 steps, or that nears the slab's next image, counts as not leaving. One that is clear counts as leaving if it has energy to spare. That is its kinetic energy along the normal, less the binding that remains and the numerical drift of the total energy, of which a hot molecule, or one with atoms that weren't kicked, is charged only its rise's share. The binding comes from the slab and the fragment calculated apart, each neutral and as it stands. Kicks are tried until one that takes it off and one that doesn't lie within 6%. That assumes that a stronger kick never does less, which can fail where the atom runs into others or can take them with it. Where that seemed likely, a weaker kick was tried too.", "limits": "This is one site and one direction, and counts only the first flight. What leaves is taken to be neutral, and the electrons stay in their lowest state that was found. Their total spin is free to change, which a real flight may be too quick for, and would then cost more. There are no vibrations, which would spread the threshold, and no spin–orbit coupling, which would lower it for a heavy open-shell atom. It isn't the ion energy at which sputtering begins, since an ion passes on only part of its energy, and that has to be turned outwards.", "check_against_measurements": "Three thresholds in r²SCAN were checked against electron-beam damage. A threshold's largest part is the energy to free an atom, which was checked by 24 elements' cohesive energies, without zero-point or spin–orbit terms. In r²SCAN those are a mean of 0.36 eV (6%) off, and the differences between elements 0.51 eV (25%), of which 94% have the right sign. The three thresholds meet the marks that were set beforehand, and those differences miss theirs, of 20%. Neither check has a surface of this sort, so it's unchecked.", "slab": "Hf₃₆F₈O₆₈, over 131 Å². The slab was cut from the bulk crystal, with 3 trilayers, of which the lowest is held. Its back is bare and relaxed. The modified layer is the lowest, in r²SCAN+rVV10 in our DFT code, of those that learned potentials proposed after 8,748 trial structures. A plasma leaves a layer that is less ordered, and often thicker. Its lattice is r²SCAN+rVV10's, from our DFT code. Its free atoms were relaxed in r²SCAN in VASP, to a largest force of 0.03 eV/Å.", "threshold_in_r²SCAN": {"eV": 16.1, "between_eV": [15.64, 16.55], "found": "as the middle of those two kicks, to within 2.8%", "the_Hf_leaves_just_above_it_as": "HfF₂O"}, "the_kicked_atoms": {"about": "In r²SCAN, before the kick. Bonds are judged by distance, up to 1.25 times the covalent radii's sum, but none is counted between a compound's cations, and only one for an H on a non-metal. Bader's charges scatter by about 0.1 e between like atoms.", "kicked_mass_Da": 197.5, "depth_of_the_Hf_under_the_highest_atom_Å": 1.78, "bonds_to_the_rest_Å": {"Hf–O": [2.03, 2.04, 2.09, 2.14], "Hf–F": [2.21, 2.34], "F–Hf": [2.15]}, "bonds_within_the_group_Å": {"Hf–F": [2.1]}, "in_the_way": "Going straight, a kicked Hf would pass 2.03 Å from F 107. They're 2.34 Å apart at rest, and their covalent radii sum to 2.32. That atom is carried off too.", "Bader_charges_e": {"the_kicked_Hf": 2.7, "the_whole_group": 1.96, "mean_of_the_atoms_that_hold_it": {"F": -0.77, "Hf": 2.66, "O": -1.29}}, "the_slab's_gap_on_these_k_points_eV": 4.55}, "frozen_removal_energy": {"about": "The energy to take the kicked atoms far away with every atom frozen, theirs and the slab's, as single points on the r²SCAN structure. The slab and the free atoms are each neutral, and each the lowest that a few starting spins led to. The other methods start from r²SCAN's electronic states, and only rVV10 has long-range dispersion. Nothing relaxes, so it's more than a desorption energy.", "eV": {"r²SCAN": 21.93, "r²SCAN+rVV10": 22.34, "PBEsol": 21.47, "RPBE": 19.07, "HSE06": 21.79}, "the_methods": "agree that it costs energy", "spread_eV": 3.27, "spread_%_of_r²SCAN's": 14.9, "moments_in_r²SCAN_μB": {"free HfF": 1, "the slab that is left": 3.0}}, "trials_in_r²SCAN": [{"kick_eV": 15.64, "outcome": "the Hf turned back", "after_fs": 301, "steps_calculated": 115, "highest_rise_of_the_group's_centre_Å": 3.76, "drift_of_the_total_energy_%_of_the_kick": 4.2}, {"kick_eV": 16.55, "outcome": "HfF₂O leaves", "after_fs": 297, "steps_calculated": 116, "highest_rise_of_the_group's_centre_Å": 4.6, "binding_that_remains_eV": 0.13, "spare_eV": 0.29, "drift_of_the_total_energy_%_of_the_kick": 3.9}, {"kick_eV": 17.88, "outcome": "HfF₂O leaves", "after_fs": 231, "steps_calculated": 100, "highest_rise_of_the_group's_centre_Å": 4.73, "binding_that_remains_eV": 0.08, "spare_eV": 1.73, "drift_of_the_total_energy_%_of_the_kick": 3.0}, {"kick_eV": 20.44, "outcome": "HfF₂O leaves", "after_fs": 187, "steps_calculated": 89, "highest_rise_of_the_group's_centre_Å": 4.81, "kinetic_energy_along_the_normal_eV": 4.35, "binding_that_remains_eV": 0.18, "spare_eV": 3.85, "drift_of_the_total_energy_%_of_the_kick": 2.6}, {"kick_eV": 31.0, "outcome": "HfF₂O leaves", "after_fs": 145, "steps_calculated": 87, "highest_rise_of_the_group's_centre_Å": 5.4, "kinetic_energy_along_the_normal_eV": 11.68, "binding_that_remains_eV": 0.21, "spare_eV": 11.19, "drift_of_the_total_energy_%_of_the_kick": 1.3}], "the_slowest_flight_that_left": {"about": "In r²SCAN, after the kick of 16.55 eV. The rise, the kinetic energy and the pull are along the normal, for the centre of mass of the kicked atoms with any ligands that hung on them, less any that have broken away. Their moment is that within the PAW spheres, which hold only part of it.", "columns": ["fs", "rise_Å", "kinetic_energy_eV", "the_cell's_potential_energy_eV", "pull_back_eV_per_Å", "moment_μB"], "rows": [[14.38, 0.56, 14.22, 2.07, 6.64, 0.0], [26.82, 1.0, 11.17, 4.28, 6.9, 0.0], [43.66, 1.51, 7.96, 6.87, 5.77, 0.0], [63.08, 2.0, 5.28, 8.5, 4.94, 0.0], [88.12, 2.52, 3.92, 8.98, 1.33, 0.0], [116.91, 3.03, 2.4, 9.92, 2.18, 0.0], [150.43, 3.51, 1.42, 10.97, 4.7, 0.0], [206.83, 4.01, 0.52, 12.02, 0.68, 0.0], [281.67, 4.52, 0.31, 11.7, 1.17, 0.0]], "hardest_pull_eV_per_Å": 7.1, "at_a_rise_of_Å": 0.74, "as_HfF₂O_comes_clear": {"angle_from_the_normal_deg": 54, "kinetic_energy_of_its_sideways_motion_eV": 1.3, "kinetic_energy_of_its_rotation_and_vibration_eV": 0.83, "kinetic_energy_of_the_slab_eV": 2.34, "largest_move_of_an_atom_of_the_slab_Å": 0.93}}, "tests_of_the_method": {"The frozen removal energy in r²SCAN on a shifted 2×2 mesh": {"eV": 21.95, "difference_eV": 0.03, "difference_%": 0.1}}, "structure": {"about": "In Å, with atoms counted from 0.", "cell": [[11.87, 0.0, 0.0], [-4.945, 11.033, 0.0], [0.0, 0.0, 23.6]], "symbols": ["O", "O", "O", "O", "O", "O", "O", "O", "O", "Hf", "Hf", "Hf", "O", "O", "O", "Hf", "Hf", "Hf", "Hf", "Hf", "Hf", "O", "O", "O", "Hf", "Hf", "Hf", "O", "O", "O", "O", "O", "O", "O", "O", "O", "O", "O", "O", "O", "O", "O", "O", "O", "O", "Hf", "Hf", "Hf", "O", "O", "O", "Hf", "Hf", "Hf", "Hf", "Hf", "Hf", "O", "O", "O", "Hf", "Hf", "Hf", "O", "O", "O", "O", "O", "O", "O", "O", "O", "O", "O", "O", "O", "O", "O", "O", "O", "O", "Hf", "Hf", "Hf", "O", "O", "O", "Hf", "Hf", "Hf", "Hf", "Hf", "Hf", "O", "O", "O", "Hf", "Hf", "Hf", "O", "O", "O", "O", "O", "F", "F", "F", "F", "F", "F", "F", "F"], "positions": [[-3.286, 10.529, 2.0], [2.319, 6.852, 2.0], [7.924, 3.174, 2.0], [4.985, 4.093, 2.448], [10.59, 0.416, 2.448], [-0.62, 7.771, 2.448], [4.385, 0.5, 2.553], [5.045, 7.855, 2.553], [-1.22, 4.177, 2.553], [-1.768, 9.662, 2.904], [3.837, 5.984, 2.904], [9.442, 2.306, 2.904], [2.559, 4.306, 2.949], [8.164, 0.628, 2.949], [-3.046, 7.983, 2.949], [3.79, 2.556, 3.16], [4.451, 9.911, 3.16], [-1.815, 6.234, 3.16], [0.645, 3.773, 3.445], [6.25, 0.095, 3.445], [6.91, 7.45, 3.445], [1.771, 1.988, 3.136], [2.431, 9.343, 3.136], [8.036, 5.665, 3.136], [0.579, 0.316, 3.425], [1.239, 7.671, 3.425], [6.844, 3.994, 3.425], [5.826, 2.098, 3.943], [6.486, 9.454, 3.943], [0.221, 5.776, 3.943], [0.09, 9.564, 4.154], [5.695, 5.886, 4.154], [-0.571, 2.208, 4.154], [-2.697, 10.416, 4.492], [2.908, 6.738, 4.492], [8.513, 3.06, 4.492], [3.741, 2.903, 5.126], [4.389, 10.263, 5.135], [-1.868, 6.595, 5.108], [1.038, 3.831, 5.483], [6.66, 0.176, 5.514], [7.294, 7.534, 5.493], [0.233, 0.283, 5.734], [0.9, 7.649, 5.73], [6.5, 3.941, 5.73], [5.496, 2.02, 6.026], [6.13, 9.389, 6.055], [-0.102, 5.701, 6.014], [4.22, 0.432, 6.16], [4.868, 7.768, 6.181], [-1.387, 4.107, 6.159], [0.375, 9.631, 6.292], [5.973, 5.932, 6.247], [-0.289, 2.261, 6.281], [-2.678, 10.877, 6.456], [2.917, 7.17, 6.479], [8.546, 3.512, 6.451], [-1.549, 9.044, 6.556], [4.058, 5.344, 6.563], [9.654, 1.679, 6.559], [2.759, 3.795, 6.742], [8.421, 0.083, 6.802], [-2.837, 7.484, 6.711], [1.782, 1.835, 7.064], [2.429, 9.178, 7.103], [8.047, 5.514, 7.011], [1.622, 5.593, 7.214], [7.244, 1.924, 7.315], [-3.961, 9.299, 7.267], [4.499, 2.867, 7.605], [5.12, 10.166, 7.628], [-1.129, 6.546, 7.563], [0.43, 10.172, 8.314], [6.082, 6.45, 8.255], [-0.174, 2.824, 8.272], [-2.296, 10.957, 8.535], [3.26, 7.177, 8.587], [8.899, 3.636, 8.538], [2.446, 3.724, 8.854], [8.036, 0.007, 8.97], [-3.177, 7.377, 8.806], [1.475, 1.719, 9.175], [2.146, 9.082, 9.192], [7.798, 5.42, 9.129], [0.24, 0.125, 9.343], [0.889, 7.505, 9.374], [6.511, 3.837, 9.397], [2.03, 5.686, 9.514], [7.585, 2.035, 9.408], [-3.525, 9.4, 9.425], [4.513, 3.253, 9.54], [5.23, 10.448, 9.748], [-1.083, 6.913, 9.493], [5.731, 1.486, 9.939], [6.454, 8.754, 9.905], [0.059, 5.103, 9.747], [-0.689, 10.849, 9.853], [5.02, 7.115, 9.771], [-1.293, 3.589, 9.79], [-1.475, 8.862, 9.94], [4.145, 5.246, 10.064], [3.284, 1.724, 10.186], [3.929, 8.862, 10.205], [-2.336, 5.406, 10.226], [2.048, 6.114, 11.392], [5.118, 11.035, 11.57], [6.683, 6.212, 10.734], [8.675, 2.889, 10.961], [0.264, 2.545, 10.746], [4.915, 12.558, 9.472], [-2.762, 10.545, 11.006], [0.999, 9.914, 10.771]], "held_atoms": [0, 1, 2, 3, 4, 5, 6, 7, 8, 9, 10, 11, 12, 13, 14, 15, 16, 17, 18, 19, 20, 21, 22, 23, 24, 25, 26, 27, 28, 29, 30, 31, 32, 33, 34, 35], "kicked_atoms": [98, 108], "direction_of_the_kick": [0, 0, 1], "moves_of_over_0.2_Å_by_the_end_of_the_trial_at_16.55_eV": {"O 72": [-0.1, -0.31, 0.13], "O 73": [0.1, -0.29, 0.23], "O 77": [-0.36, -0.1, 0.11], "O 79": [-0.01, -0.19, 0.12], "Hf 83": [0.07, -0.24, 0.44], "O 85": [0.06, -0.33, 0.23], "O 86": [0.04, -0.28, 0.66], "Hf 87": [0.24, -0.04, 0.08], "Hf 88": [-0.09, -0.2, 0.0], "Hf 90": [0.0, -0.21, 0.16], "Hf 91": [-0.14, -0.04, 0.15], "O 93": [-0.14, -0.25, -0.12], "O 95": [-0.07, 0.39, 5.76], "Hf 96": [-0.13, -0.11, 0.13], "Hf 98": [-0.26, 2.23, 4.75], "O 100": [0.07, 0.01, 0.21], "O 102": [-0.02, -0.16, 0.13], "O 103": [0.06, 0.22, 0.14], "F 104": [-0.22, -0.42, 0.12], "F 105": [0.28, -0.26, 0.15], "F 106": [0.18, -0.06, 0.28], "F 107": [0.47, 1.5, 3.89], "F 108": [-2.8, 4.98, 3.22], "F 109": [-0.51, -0.04, 0.78], "F 110": [-0.22, 0.03, -0.03]}}, "run_times": ["r²SCAN relaxation in VASP (112 atoms): 1,194 s on 32 vCPUs (AMD EPYC).", "single point in VASP (r²SCAN), 8 runs (108 to 112 atoms): 112 to 2,553 s each on 32 vCPUs (AMD EPYC, Intel Xeon).", "single points of a free atom or molecule in VASP, in several spin states (r²SCAN), 5 runs (2 to 4 atoms): 112 to 187 s each on 16 vCPUs (AMD EPYC, Intel Xeon).", "a leg of a r²SCAN trajectory in VASP, 14 runs (112 atoms): 412 to 5,723 s each on 32 vCPUs (AMD EPYC, Intel Xeon).", "single points in VASP (r²SCAN, r²SCAN+rVV10, PBEsol, RPBE), 2 runs (110 to 112 atoms): 199 to 1,661 s each on 32 vCPUs (AMD EPYC, Intel Xeon).", "single points of a free atom or molecule in VASP, in several spin states (r²SCAN, r²SCAN+rVV10, PBEsol, RPBE) (2 atoms): 183 s on 16 vCPUs (AMD EPYC).", "r²SCAN single point in VASP, with Bader's charges by critic2 (112 atoms): 218 s on 32 vCPUs (AMD EPYC).", "single points in VASP (r²SCAN, HSE06), 2 runs (110 to 112 atoms): 929 to 3,734 s each on 32 vCPUs (AMD EPYC).", "single points of a free atom or molecule in VASP, in several spin states (r²SCAN, HSE06) (2 atoms): 313 s on 16 vCPUs (AMD EPYC)."]}